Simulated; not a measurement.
{"step": "WCl6* → WCl5* + Cl*", "covered_by": "CH3*, 6 in the cell, or 4.8 a nm²", "face": "tetragonal WSi₂(112)", "about": "Part of a network of reactions for the thermal atomic layer deposition of WSi2 on itself. The slab was cut from the crystal at rev-vdW-DF2's lattice (a = 3.226, c = 7.858 Å), and is 8.4 Å thick, with its lowest 57% of atoms held and Si outermost. In rev-vdW-DF2 it had the lowest surface energy of 19 endings of 9 low-index faces that aren't polar, each in its smallest cell, at chemical potentials midway between those of the film's equilibria with its two neighbouring solids. In rev-vdW-DF2's tests of this slab with Cl, CO and an adatom, a finer k-mesh than the energies' moved an energy of adsorption by up to 0.005 eV (0.3%), a wider cell (where the site was the same) by 0.04 eV (2.4%), and more held layers by 0.09 eV (5.5%), where the percentages are of those energies' mean size. Its outer atoms shift off their symmetric places, in patterns that lie within 0.02 eV a cell of one another. The film is taken to be this form of the crystal, though it may grow in another, or be amorphous.", "method": "Plane-wave PAW DFT in our DFT code. rev-vdW-DF2 made the structures and vibrations, from starts that learned potentials proposed, and r²SCAN+rVV10, optB88-vdW and RPBE are single points on those structures. optB88-vdW is close kin to rev-vdW-DF2, so their agreement shows little. RPBE has no dispersion, so it binds large fragments too weakly, to the slab and to each other. A star marks what is adsorbed. Energies are electronic, with no zero-point energy unless they say so. PET-MAD ran with D3 dispersion. The slab is W24Si60, with its lowest 48 atoms held, in a cell of 1.24 nm² by 30 Å, with a dipole correction. Its k-mesh is 2×2 shifted for structures and 3×3 for energies, which are extrapolated from a Gaussian smearing of 0.2 eV. Each energy had a search for lower electronic states. rev-vdW-DF2's also tested for a magnet, and the other methods have spin only where it found one. In a bond or a structure the slab's atoms are marked (s) and the layer's (l), and z is from the slab's highest atom under the layer alone. Atoms count as bonded within 1.22 times the sum of their covalent radii plus 0.1 Å, and hollows of different stacking aren't told apart. Wavenumbers are with the slab held still, so by the reduced mass the stretch of a bond to one of its atoms is too low, by up to about half where that atom is much the lighter. The layer is held still too, so the stretch of a heavy atom's bond to one of its light atoms can be several times too low. The layer's copies are spectators, and whatever the equation names is added to them. Every structure has that same count, which stay whole on the slab but are arranged anew, and its energy is taken against the layer alone, as its own search arranged it, which needn't be the lowest way. What is added can squeeze the spectators into the rest of a small cell, which can cost more than on a wide face at this coverage. Only a metal atom that is added, bare or in a complex, may bond to spectators, and not if one of its ligands is their like. Any other bond to one counts as another species, and so as another step. Whether such a layer would form, or last at a process's temperature, isn't tested here. Each reactant and product is at its lowest found, in a cell of its own with the whole layer. But WCl6* was sought by landing the free molecule, so a lower form may lie behind a barrier. A path may pass through such a form, and the values still count from the given one.", "the_layer_alone_in_rev-vdW-DF2": {"copies_by_their_bonds": {"C to 1 Si": 6}}, "search": "The learned potential PET-MAD began 18 scans and 40 guesses with the bonds half made, tried tops in 64 further arrangements of the spectators, and refined the lowest. DFT tried 3 of its lowest paths, and a lower one may exist. Moves between sites, of the spectators too, are taken to be faster than the step.", "known_errors": ["Against 15 barriers of small molecules on Ru, Rh, Ir and NiAl, derived from measurements (three are those of functionals that match molecular beams, one of them RPBE), the mean absolute error was 0.41 eV (46% of the mean size) in rev-vdW-DF2, 0.50 (55%) in r²SCAN+rVV10, 0.35 (39%) in optB88-vdW and 0.16 (18%) in RPBE. On average rev-vdW-DF2 put the 7 from the gas 0.56 eV (77%) too low, the 5 splittings on the surface 0.29 eV (31%) too low and the 3 recombinations 0.28 eV (22%) too high. In rev-vdW-DF2, 29 differences between them of over 0.2 eV (0.87 on average) were 58% off, and 86% had the right sign. So rev-vdW-DF2 missed our pass mark (0.2 eV and 25%, with differences under 50% off and 85% right in sign). RPBE met it. Trends between faces are barely tested. No measured case had a halogen, a precursor or a large ligand, or was on Mo or a silicide.", "In all 26 whole reactions that were checked against tabulated enthalpies (of metal halides, carbonyls and RuO₄), all four methods put the way from the gaseous precursor to the film too far uphill, by a mean 1.6 to 1.9 eV a molecule (47% to 57% of the mean size). Their spread doesn't show this error, and how it's shared among the steps is unknown.", "That check is of clean faces. Among spectators only two values were checked, water's binding among O on Ru and CO's barrier to burning among O on Rh (with 0.44 of a layer, against the measured 0.5), and the mean absolute error was 0.18 eV (20% of the mean size) in rev-vdW-DF2, 0.33 (37%) in r²SCAN+rVV10, 0.18 (21%) in optB88-vdW and 0.27 (30%) in RPBE. These are too few for a pass.", "A lower arrangement may exist. A fragment that is no step's reactant has seldom had such a start.", "Of 161 random states and tops on covered faces, a search twice as long from another seed found one lower by over 0.1 eV for 29 (18%), by 1.12 eV at most, and only a higher one for 25. It found one for 1 of the 2 that had none.", "In 14 random cases with no spin in the narrower cells, VASP's r²SCAN+rVV10 gave the saddles' heights over their two ends within 0.008 eV of this program's on average (1.0% of their mean size), and 0.04 eV at worst."], "outcome": "The top is a saddle that was converged on DFT's forces, with a negative curvature along its mode. DFT relaxations from its two sides gave the structures before and after it. Those could stop at 0.05 eV/Å, so either may be a shelf and no true minimum.", "top_above_the_reactants_eV": {"covered": {"r²SCAN+rVV10": 0.64, "optB88-vdW": 0.64, "RPBE": 0.72}, "clean": {"rev-vdW-DF2": 0.03, "r²SCAN+rVV10": 0.01, "optB88-vdW": 0.02, "RPBE": -0.04}}, "top_above_the_free_molecule_eV": {"covered": {"optB88-vdW": -0.53, "RPBE": 0.83, "signs": "differ, but only by RPBE's"}, "clean": {"rev-vdW-DF2": -2.24, "r²SCAN+rVV10": -2.82, "optB88-vdW": -2.4, "RPBE": -1.34}}, "top_above_the_products_eV": {"covered": {"r²SCAN+rVV10": 0.45, "optB88-vdW": 0.38, "RPBE": 0.48}, "clean": {"rev-vdW-DF2": 1.63, "r²SCAN+rVV10": 1.65, "optB88-vdW": 1.47, "RPBE": 1.05}}, "reaction_energy_eV": {"covered": {"rev-vdW-DF2": 0.29, "r²SCAN+rVV10": 0.19, "optB88-vdW": 0.26, "RPBE": 0.24, "range": "0.10 eV, 41% of their mean size (0.10 eV without RPBE)", "signs": "agree"}, "clean": {"rev-vdW-DF2": -1.6, "r²SCAN+rVV10": -1.64, "optB88-vdW": -1.46, "RPBE": -1.09}}, "rise_of_the_top_from_the_clean_face_eV": {"r²SCAN+rVV10": 2.41, "optB88-vdW": 1.87, "RPBE": 2.17, "signs": "agree"}, "rates": {"about": "By transition-state theory, at kT/h over the highest in free energy of the top and the two sides, with no tunnelling, diffusion or count of equivalent paths. Where two fragments meet, a constant is per site, and is to be multiplied by both coverages. The adsorbate's atoms vibrate harmonically on a rigid slab, with imaginary modes and those under 50 cm⁻¹ raised to that, which understates the entropy of what is loosely bound. They leave out the layer's own vibrations and the entropy of its arrangements.", "°C": [200, 300, 400], "forward": {"rev-vdW-DF2_zero_point_change_to_the_top_eV": -0.01, "rev-vdW-DF2_prefactor_over_the_top_at_300_°C_per_s": "4.2e+12", "log10_rate_constant_per_s": {"rev-vdW-DF2": [5.3, 6.6, 7.5], "r²SCAN+rVV10": [5.9, 7.1, 7.9], "optB88-vdW": [5.9, 7.1, 7.9], "RPBE": [5.1, 6.4, 7.3], "range": [0.8, 0.7, 0.6], "range_without_RPBE": [0.6, 0.5, 0.4]}}, "backward": {"rev-vdW-DF2_zero_point_change_to_the_top_eV": 0.0, "rev-vdW-DF2_prefactor_over_the_top_at_300_°C_per_s": "1.4e+12", "log10_rate_constant_per_s": {"rev-vdW-DF2": [7.8, 8.6, 9.1], "r²SCAN+rVV10": [7.4, 8.2, 8.8], "optB88-vdW": [8.1, 8.8, 9.3], "RPBE": [7.1, 7.9, 8.6], "range": [1.0, 0.9, 0.7], "range_without_RPBE": [0.7, 0.6, 0.5]}}, "from_the_gas": {"about": "Of an ideal gas that is trapped at every collision, and then either leaves or takes this step, on 15 sites a nm². It assumes a free way to where the path begins, which may be a ready hole in the layer, so the real chance may be orders of magnitude lower.", "collisions_per_site_and_s_at_10_Pa": [4100.0, 3700.0, 3400.0], "log10_chance_per_collision_if_the_way_in_is_free": {"rev-vdW-DF2": [-1.5, -1.7, -1.9], "r²SCAN+rVV10": [-0.2, -0.5, -0.7], "optB88-vdW": [0.0, -0.1, -0.2], "RPBE": [-13.0, -11.2, -9.9], "range": [13.0, 11.1, 9.7], "range_without_RPBE": [1.5, 1.6, 1.7]}}}, "in_rev-vdW-DF2": {"apart": {"WCl6*": "no bond to the slab", "WCl5*": "it lies clear of the slab", "Cl*": "Cl to 1 Si"}, "along_the_path": {"before": {"eV_against_the_top_on_the_structures_mesh": -0.28, "parting_W1–Cl4_Å": 2.48, "bonded": "Cl to 1 Si"}, "top": {"eV_against_the_top_on_the_structures_mesh": 0.0, "parting_W1–Cl4_Å": 3.38, "bonded": "Cl to 1 Si"}, "after": {"eV_against_the_top_on_the_structures_mesh": -0.04, "parting_W1–Cl4_Å": 4.02, "bonded": "Cl to 1 Si"}}, "at_the_top": {"bonds_to_the_slab_Å": {"Cl4–Si(s)": [2.16]}, "own_bonds_Å": {"W1–Cl2": 2.29, "W1–Cl3": 2.33, "W1–Cl5": 2.33, "W1–Cl6": 2.27, "W1–Cl7": 2.23}, "bader_charge_e": -0.94, "bader_charges_e": {"W1": 2.06, "Cl2": -0.47, "Cl3": -0.5, "Cl4": -0.73, "Cl5": -0.5, "Cl6": -0.43, "Cl7": -0.38}, "work_function_eV": {"the_layer_alone": 4.12, "with_it": 5.21}, "moment_of_the_cell_μB": 1.19, "wavenumbers_cm-1": "12i 17 19 26 47 59 72 95 107 109 133 143 147 154 182 266 312 331 357 376 404", "to_the_nearest_spectators_Å": ["Cl4–H(l) 2.61", "Cl5–H(l) 2.73", "Cl2–H(l) 2.74"], "structure_Å": "W1 0.00 0.00 4.94; Cl2 1.54 0.07 3.26; Cl3 0.21 -2.32 4.95; Cl4 -1.68 0.18 2.01; Cl5 -0.31 2.30 4.74; Cl6 -2.23 -0.25 5.26; Cl7 1.03 0.20 6.90; Si(s) -1.28 -0.23 -0.07; H(l) -1.81 -2.41 2.25; H(l) 0.95 2.73 2.36; H(l) 1.70 -2.53 2.41"}}, "notes": ["WCl6* is bound differently on the clean face (Cl to 1 Si (×2)), so the two faces' values are of unlike states.", "WCl5* is bound differently on the clean face (W to 2 Si and 1 W; Cl to 1 Si (×4)), so the two faces' values are of unlike states.", "Where a top lies below the reactants or the products, the barrier is only the rise to the higher of those.", "In RPBE the reactant lies above the free molecule at this structure, so barriers and rates from that state mean little there."], "doubts": ["The barrier to getting through the layer from the gas has no estimate here, and may be what limits this step.", "Some of these results are doubtful; see the notes after them."], "notes_on_the_results": {"doubts": ["WCl6* has no bond to the surface, but a Bader charge of -0.56 e in rev-vdW-DF2. The energy of such a transfer of charge depends on the cell's area, and these functionals tend to overstate it.", "In rev-vdW-DF2 1 of 5 starts of WCl6* on the clean face didn't stay as they were. The lowest of those became WCl5* + Cl*, 0.02 eV above the given state, which may be short-lived.", "In rev-vdW-DF2 1 of 6 starts of WCl5* didn't stay as they were. The lowest of those moved an atom of the surface by 1.8 Å, 1.07 eV above the given state."]}, "run_times": ["a search for a fragment's layers with the learned potential PET-MAD (156 atoms): 7,983 s on 16 vCPUs (AMD EPYC).", "anneals by molecular dynamics, and relaxations with a learned potential, and not DFT (108 atoms): 103 s on one shared H100.", "relaxations with a learned potential, and not DFT (108 atoms): 1 s on one shared H100.", "rev-vdW-DF2 relaxation of a slab in our DFT code, 2 runs (108 atoms): 119 to 289 s each on 16 vCPUs (AMD EPYC, Intel Xeon).", "rev-vdW-DF2 single point on a slab in our DFT code, with a search for lower electronic states, 3 runs (108 atoms): 25 to 310 s each on 16 vCPUs (AMD EPYC).", "a search for a fragment's poses with the learned potential PET-MAD (91 atoms): 1,088 s on 16 vCPUs (AMD EPYC).", "a search for a step's saddles with the learned potential PET-MAD, 2 runs (91 to 115 atoms): 723 to 1,797 s each on 16 vCPUs (AMD EPYC).", "a search for a fragment's poses among spectators with the learned potential PET-MAD (115 atoms): 490 s on 16 vCPUs (Intel Xeon).", "rev-vdW-DF2 search for a saddle and its ends in our DFT code, with the learned potential PET-MAD choosing the steps (115 atoms): 2,002 s on 16 vCPUs (AMD EPYC).", "r²SCAN+rVV10 single point on a slab in our DFT code, with a search for lower electronic states (108 atoms): 475 s on 16 vCPUs (Intel Xeon).", "optB88-vdW single point on a slab in our DFT code, with a search for lower electronic states (108 atoms): 44 s on 16 vCPUs (AMD EPYC).", "RPBE single point on a slab in our DFT code, with a search for lower electronic states (108 atoms): 70 s on 16 vCPUs (Intel Xeon).", "rev-vdW-DF2 single point on a slab in our DFT code, with a search for lower electronic states (115 atoms): 171 s on 32 vCPUs (AMD EPYC).", "r²SCAN+rVV10 single point on a slab in our DFT code, with a search for lower electronic states (115 atoms): 419 s on 32 vCPUs (AMD EPYC).", "optB88-vdW single point on a slab in our DFT code, with a search for lower electronic states (115 atoms): 155 s on 32 vCPUs (AMD EPYC).", "RPBE single point on a slab in our DFT code, with a search for lower electronic states (115 atoms): 148 s on 32 vCPUs (AMD EPYC).", "rev-vdW-DF2 force constants of an adsorbate by finite differences in our DFT code, 2 runs (115 atoms): 758 to 1,154 s each on 16 vCPUs (Intel Xeon)."]}